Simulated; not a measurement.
{"formula": "Sr3SnO", "space_group": "Pm-3m", "property": "surface energy and work function", "of": {"face": "(1 0 0)", "termination": "half a plane of Sr2O, with SrSn at 2.56 Å beneath it as cut"}, "method": {"name": "r²SCAN+rVV10 on a slab", "program": "dft", "known_error": "In our r²SCAN tests, work functions were 0.2 eV too low on average and up to 0.7 (37 faces of 16 crystals), and five elements' mean surface energies within 21% of measurement; compounds' are untested."}, "notes": ["The surface stress is rough: in our test on one face of a metal, it went from 0.8 to 1.9 N/m with the mesh and the thickness.", "The cut leaves half of one plane on each side, and a face that ends in a whole plane can have very different values.", "The cut breaks 15.2 Sr–Sn (3.62 Å) and 7.6 Sr–O (2.56 Å) bonds per nm², for the two new faces together.", "The slab is bare and stoichiometric. A learned potential (PET-OMat) chose its cut and starting positions, from which r²SCAN+rVV10 relaxed it. A reconstruction may have been missed, and no other thickness was tried.", "The values leave out spin–orbit coupling."], "caution": "Some of these results are doubtful; see the notes after them.", "values": {"surface_energy_J_per_m2": 0.97, "work_function_eV": 1.93, "tensile_surface_stress_averaged_over_directions_N_per_m": 0.7, "outer_atoms_move_out_from_slab_middle_A": {"O": -0.2, "Sr": -0.19}}, "structure": {"cell": {"a": 5.122}, "sites": [["Sr", "3c", 0, 0.5, 0.5], ["Sn", "1a", 0, 0, 0], ["O", "1b", 0.5, 0.5, 0.5]], "relaxed_in": "r²SCAN+rVV10", "starting_structure": "a guess, made by putting other elements into a known structure and scaling its cell", "slab": {"atoms": 30, "thickness_A": 15.4, "surface_cell": {"a": 5.12, "b": 10.24, "gamma": 90.0}}}, "ground_state": {"method": "r²SCAN+rVV10", "program": "dft", "energy_above_hull_meV_per_atom": 0, "magnetic_order": "none"}, "notes_on_the_results": {"notes": ["Those differ slightly, which adds to the error of any difference between the runs, and can by itself fail a check.", "Another cut of this face gives 0.98 J/m², as the mean of its two sides.", "The remaining notes are on the crystal's structure and ground state.", "The crystal's relaxation began in space group Pnma with 20 atoms in the primitive cell, and ended within 0.03 Å of the higher symmetry of space group Pm-3m.", "The ground state's bands, in r²SCAN+rVV10, touch or overlap only slightly, and that functional can close a real gap."]}, "run_times": {"this_property": ["The learned potential PET-OMat, first guess at the structure, which DFT may not use (5 atoms): 7 s on 4 vCPUs (AMD EPYC).", "The learned potential PET-OMat, screening and relaxations of candidate slabs, 3 runs (at most 112 atoms): from 35 s (1 face) to 1.9 min (7 faces) on 16 vCPUs (AMD EPYC), summing to 3.6 min.", "r²SCAN+rVV10 relaxation in a fixed cell, 5 runs (cell with vacuum): from 23 s (15 atoms, 64 k-points, 4 steps) to 1.8 min (50 atoms, 15 k-points, 5 steps) on 16 vCPUs (Intel Xeon), summing to 4.9 min.", "r²SCAN+rVV10 single point, 6 runs: from 22 s (10 atoms, 858 k-points) to 1.7 min (50 atoms, 40 k-points, cell with vacuum) on 16 vCPUs (Intel Xeon), summing to 4.7 min.", "r²SCAN+rVV10 single point, 3 runs (5 atoms): from 18 s (1,573 k-points) to 45 s (1,584 k-points) on 4 vCPUs (Intel Xeon), summing to 1.7 min.", "r²SCAN+rVV10 single point (30 atoms, 66 k-points, cell with vacuum): 3.9 min on 16 vCPUs (Intel Xeon).", "r²SCAN+rVV10 single point with band energies (50 atoms, 40 k-points, bands at 14 k-points, cell with vacuum): 3.6 min on 16 vCPUs (Intel Xeon).", "Together these used 5.6 vCPU-hours.", "These runs were for 5 cuts of its faces together."]}}